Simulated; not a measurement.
{"material": "amorphous SiO₂/largely crystalline HfO₂ with an oxide layer of 50% Mg and 50% Th", "family": "dipole layers between amorphous silica and largely crystalline hafnia", "design": {"dopant": "Th", "codopant": "Mg", "share": 50}, "added_cations_1e14_per_cm2": {"Mg": 3.63, "Th": 3.63}, "method": "Learned potentials made this structure. NEP89 quenched the two films, and PET-MAD relaxed them, and then, with every mass set to 25 u, melted the middle of the stack at 5000 K, held it at 3200 K for 4.5 ps, cooled it to 1400 K in 9 ps and then to 100 K, and relaxed it. r²SCAN at 500 eV (PAW, Γ point, dipole correction) then relaxed it for up to 12 steps, towards 0.12 eV/Å. Atoms tagged 0 stayed where the potentials put them, and those tagged 2 moved as one body. The undoped stacks' and crystalline oxides' values were calculated beforehand in the DFT code, with the same PAW files. A threshold shift is the vacuum step of a blank, which is the same stack with a layer of HfO₂, less this stack's.", "check_against_measurements": "This method missed its check: for six elements, differences between mean shifts were 0.32 V off, where 0.25 was allowed and predicting no change gives 0.44. That supports a large change's direction, and not its size. The other quantities are unchecked. No measured shift was compared for Th.", "limits": "There is no silicon channel, gate metal or fixed charge, and the layer was put at the interface by hand. The potentials have no explicit long-range electrostatics. PET-MAD's energies favour large dipoles more than r²SCAN's do, so it probably exaggerates differences between layers. The slab's free faces can set its gap. The melt's height is fixed by an assumed volume for each oxide, which the added thickness mostly repeats.", "note": "This is one small glass. Its step scatters from glass to glass by 0.6 to 1.2 V, depending on the layer, so only the mean of many is a prediction. A state's shares are as the DFT code divides it among the atoms, and another division would give other shares.", "zero_of_the_shifts": "The blank only adds HfO₂ to HfO₂, which should shift nothing, yet its vacuum step lies 0.26 ± 0.05 V from that of the stack with no layer, for an unknown cause. So the zero of these shifts is unsure by about that much, and those from the blank were mostly more negative than the measured ones.", "threshold_shift_of_all_cells_V": {"mean": -0.279, "standard_error": 0.066, "cells": 128, "mean_from_the_stack_with_no_layer": -0.014}, "r2SCAN": {"vacuum_step_hafnia_less_silica_eV": -1.298, "slab_gap_eV": 4.297, "highest_filled_state_shares": {"O": 0.94, "Si": 0.02, "Hf": 0.01, "Th": 0.03, "Mg": 0.01}, "lowest_empty_state_shares": {"O": 0.4, "Si": 0.0, "Hf": 0.59, "Th": 0.01, "Mg": 0.0}, "threshold_shift_V": -0.084, "largest_force_left_eV_per_angstrom": 0.391, "dopants": {"Mg": {"effective_coordination_number": 4.26, "oxygen_bond_angstrom": 2.0, "share_of_its_oxygens_on_Si": 0.5, "share_of_its_oxygens_on_Hf": 0.62}, "Th": {"effective_coordination_number": 5.85, "oxygen_bond_angstrom": 2.375, "share_of_its_oxygens_on_Si": 0.3, "share_of_its_oxygens_on_Hf": 0.65}}, "Si_O_Si_bridges": 41, "oxygens_on_one_Si": 14, "O_O_bonds": 0}, "structure_from_the_learned_potentials": {"cell_angstrom": [10.5, 10.5, 29.0], "elements": "O O O O O O O O Si O Si O O O Si O Si O O Si O Si O O Si Si Si O O O Si O O O Si O Si O O O Si O O O O O O O O Si Si Si Si O Si O O O O Si O O Si O Si O Si O O O Si Si Hf O O Hf Hf O O O O Hf O O O O O Hf O Hf O O O O Hf O O Hf O Hf O Hf O O O O O O Hf O O O O Hf Hf Hf O Hf O O Hf O O O Hf O Hf O O O Hf Hf O O Hf O Hf O O O Hf O Hf O Th O O Th Mg O O Mg O O Mg Mg O Th O O Th O O O", "tags": "00101010110110110010100000011110010101010110100010100010111100111010101121212222121221211112112121121212221122221211212211212212212211211112121111111111111111111111", "positions_angstrom": [[5.346, 7.885, 5.586], [6.791, 5.822, 5.987], [8.389, 9.944, 10.183], [0.037, 2.566, 6.802], [6.912, 6.533, 12.301], [3.437, 4.273, 8.221], [1.613, 4.808, 13.715], [1.665, 0.792, 5.834], [6.977, 2.161, 12.128], [7.236, 1.695, 10.579], [1.586, 2.216, 6.596], [7.327, 5.21, 10.002], [4.524, 10.033, 12.419], [2.336, 8.826, 7.332], [8.224, 0.914, 9.533], [9.845, 4.492, 9.855], [7.77, 0.373, 6.435], [4.191, 5.452, 5.962], [9.571, 5.297, 13.135], [1.474, 7.513, 7.809], [4.172, 4.64, 11.893], [8.383, 5.905, 6.256], [7.542, 0.557, 8.03], [5.347, 9.317, 7.782], [9.937, 8.491, 6.046], [5.214, 8.133, 8.897], [2.143, 9.734, 5.971], [10.406, 3.048, 11.894], [7.457, 1.223, 13.352], [5.401, 2.363, 12.356], [3.968, 8.745, 11.65], [5.153, 6.782, 7.982], [8.458, 3.424, 8.121], [2.826, 2.394, 12.342], [2.932, 2.97, 9.036], [7.814, 3.54, 12.414], [5.375, 6.476, 6.384], [8.766, 7.318, 10.692], [8.534, 5.994, 7.881], [9.067, 9.112, 12.625], [9.028, 3.075, 6.623], [1.561, 9.172, 17.92], [0.212, 8.892, 10.565], [8.937, 9.77, 6.136], [0.488, 7.205, 14.378], [9.098, 7.178, 5.509], [3.725, 9.862, 5.53], [1.899, 6.135, 7.029], [9.682, 1.73, 9.669], [8.52, 4.809, 8.991], [7.284, 6.664, 10.748], [2.922, 4.879, 6.79], [5.168, 9.394, 6.154], [10.449, 7.977, 7.5], [9.189, 8.841, 11.036], [0.84, 8.941, 5.267], [6.436, 7.751, 9.901], [4.154, 8.629, 10.011], [1.547, 3.211, 9.886], [10.497, 3.048, 10.248], [6.382, 10.398, 5.721], [2.355, 1.893, 7.982], [1.346, 7.795, 10.852], [4.09, 2.591, 10.069], [7.871, 5.704, 16.64], [8.192, 1.866, 5.926], [4.11, 3.085, 11.649], [2.261, 3.598, 5.998], [1.746, 7.224, 9.384], [8.988, 4.465, 5.771], [0.528, 5.981, 13.338], [9.315, 3.719, 12.949], [3.892, 2.398, 23.308], [1.518, 4.194, 20.077], [2.603, 4.151, 23.678], [5.482, 0.656, 17.914], [1.227, 4.15, 22.208], [0.105, 9.4, 21.912], [7.884, 5.893, 21.717], [7.879, 9.395, 21.717], [9.212, 7.485, 19.967], [3.889, 9.398, 23.309], [6.754, 5.531, 17.867], [5.358, 5.899, 21.91], [5.043, 7.648, 23.729], [6.07, 1.044, 15.938], [2.631, 9.398, 21.725], [0.077, 7.69, 18.562], [1.41, 7.666, 20.125], [5.888, 7.019, 13.903], [9.134, 4.253, 19.378], [7.849, 7.646, 23.67], [1.449, 0.601, 19.987], [7.257, 6.811, 15.595], [1.226, 7.651, 22.21], [6.699, 7.611, 20.055], [2.598, 0.648, 23.68], [7.848, 9.242, 19.604], [8.236, 4.238, 16.106], [3.895, 5.898, 23.306], [2.595, 9.112, 15.011], [6.478, 4.149, 22.203], [6.966, 0.65, 19.993], [10.29, 7.65, 23.733], [5.045, 4.148, 23.73], [2.601, 7.651, 23.681], [9.591, 9.556, 18.57], [1.35, 2.462, 18.144], [9.138, 9.398, 23.301], [2.635, 5.902, 21.724], [0.107, 2.4, 21.912], [5.354, 9.4, 21.913], [6.646, 4.185, 20.063], [9.139, 2.399, 23.302], [0.371, 0.66, 18.022], [2.799, 2.382, 19.537], [5.041, 0.649, 23.733], [1.479, 2.489, 13.716], [7.848, 0.651, 23.666], [10.288, 0.649, 23.73], [2.789, 5.854, 19.522], [9.169, 1.723, 18.174], [7.85, 4.151, 23.679], [2.8, 1.843, 15.013], [6.471, 0.65, 22.201], [7.881, 2.407, 21.718], [2.778, 9.386, 19.639], [0.11, 5.901, 21.917], [10.292, 4.147, 23.732], [4.029, 0.433, 19.459], [1.224, 0.65, 22.208], [9.139, 5.897, 23.304], [0.846, 0.668, 13.299], [1.076, 6.531, 11.862], [6.473, 7.65, 22.2], [6.084, 8.903, 14.427], [5.244, 4.115, 18.388], [8.525, 9.977, 15.256], [4.181, 2.433, 17.981], [2.633, 2.396, 21.726], [7.931, 5.927, 19.584], [5.355, 2.4, 21.912], [7.957, 2.559, 19.561], [3.982, 4.135, 19.925], [0.266, 9.515, 14.433], [3.927, 5.522, 17.786], [0.078, 0.751, 16.104], [3.328, 7.684, 16.592], [3.275, 5.798, 13.06], [6.695, 2.512, 18.013], [6.859, 9.579, 17.897], [7.56, 9.856, 13.525], [4.416, 7.411, 12.48], [2.351, 8.707, 11.724], [7.186, 8.846, 16.125], [0.374, 4.185, 18.496], [9.784, 2.88, 14.268], [8.32, 1.828, 15.81], [1.293, 6.071, 18.064], [4.254, 6.415, 14.891], [4.221, 0.275, 14.567], [3.702, 7.744, 19.001], [9.009, 6.502, 17.59], [4.386, 9.709, 16.856]]}, "structure_after_r2SCAN": {"cell_angstrom": [10.5, 10.5, 29.0], "elements": "O O O O O O O O Si O Si O O O Si O Si O O Si O Si O O Si Si Si O O O Si O O O Si O Si O O O Si O O O O O O O O Si Si Si Si O Si O O O O Si O O Si O Si O Si O O O Si Si Hf O O Hf Hf O O O O Hf O O O O O Hf O Hf O O O O Hf O O Hf O Hf O Hf O O O O O O Hf O O O O Hf Hf Hf O Hf O O Hf O O O Hf O Hf O O O Hf Hf O O Hf O Hf O O O Hf O Hf O Th O O Th Mg O O Mg O O Mg Mg O Th O O Th O O O", "tags": "00101010110110110010100000011110010101010110100010100010111100111010101121212222121221211112112121121212221122221211212211212212212211211112121111111111111111111111", "positions_angstrom": [[5.346, 7.885, 5.586], [6.791, 5.822, 5.987], [8.63, 9.806, 9.882], [0.037, 2.566, 6.802], [6.859, 6.408, 12.203], [3.437, 4.273, 8.221], [1.459, 4.506, 13.615], [1.665, 0.792, 5.834], [6.991, 1.969, 12.045], [7.317, 1.49, 10.534], [1.586, 2.216, 6.596], [7.234, 5.128, 9.911], [4.903, 9.708, 12.229], [2.336, 8.826, 7.332], [8.328, 0.828, 9.459], [9.835, 4.487, 9.863], [7.77, 0.373, 6.435], [4.191, 5.452, 5.962], [9.485, 5.188, 13.047], [1.474, 7.513, 7.809], [4.169, 4.336, 11.966], [8.383, 5.905, 6.256], [7.542, 0.557, 8.03], [5.347, 9.317, 7.782], [9.937, 8.491, 6.046], [5.214, 8.133, 8.897], [2.143, 9.734, 5.971], [10.333, 2.954, 11.833], [7.479, 0.986, 13.223], [5.416, 2.07, 12.263], [4.04, 8.578, 11.485], [5.153, 6.782, 7.982], [8.458, 3.424, 8.121], [2.867, 2.027, 12.444], [2.932, 2.97, 9.036], [7.741, 3.388, 12.354], [5.375, 6.476, 6.384], [8.735, 7.154, 10.488], [8.534, 5.994, 7.881], [8.426, 8.945, 12.419], [9.028, 3.075, 6.623], [1.042, 8.68, 17.508], [0.108, 8.752, 11.17], [8.937, 9.77, 6.136], [0.414, 6.872, 14.565], [9.098, 7.178, 5.509], [3.725, 9.862, 5.53], [1.899, 6.135, 7.029], [9.742, 1.706, 9.573], [8.52, 4.809, 8.991], [7.224, 6.566, 10.672], [2.922, 4.879, 6.79], [5.168, 9.394, 6.154], [10.449, 7.977, 7.5], [9.007, 8.682, 10.948], [0.84, 8.941, 5.267], [6.392, 7.772, 9.948], [4.033, 8.577, 9.854], [1.556, 3.245, 9.902], [10.494, 3.03, 10.205], [6.382, 10.398, 5.721], [2.355, 1.893, 7.982], [1.367, 7.78, 10.986], [4.032, 2.452, 10.065], [7.426, 5.188, 16.275], [8.192, 1.866, 5.926], [4.08, 2.788, 11.682], [2.261, 3.598, 5.998], [1.58, 7.295, 9.445], [8.988, 4.465, 5.771], [0.456, 5.763, 13.405], [9.233, 3.59, 12.914], [3.412, 1.871, 22.879], [1.042, 3.666, 19.66], [2.123, 3.624, 23.249], [4.981, 0.152, 17.563], [0.746, 3.623, 21.779], [-0.376, 8.873, 21.483], [7.404, 5.366, 21.289], [7.398, 8.868, 21.288], [8.733, 6.972, 19.57], [3.408, 8.871, 22.88], [6.284, 5.014, 17.46], [4.877, 5.372, 21.482], [4.562, 7.121, 23.3], [5.574, 0.589, 15.549], [2.15, 8.871, 21.297], [-0.409, 7.17, 18.164], [0.944, 7.163, 19.702], [5.537, 6.592, 13.659], [8.652, 3.728, 18.962], [7.368, 7.12, 23.241], [0.948, 0.064, 19.577], [6.886, 6.319, 15.249], [0.745, 7.124, 21.781], [6.213, 7.082, 19.628], [2.117, 0.121, 23.251], [7.354, 8.72, 19.183], [7.737, 3.744, 15.683], [3.414, 5.371, 22.877], [2.096, 8.881, 14.622], [5.997, 3.623, 21.774], [6.462, 0.135, 19.578], [9.809, 7.124, 23.304], [4.564, 3.622, 23.302], [2.12, 7.124, 23.253], [9.071, 9.014, 18.109], [0.884, 1.93, 17.749], [8.657, 8.871, 22.872], [2.154, 5.375, 21.296], [-0.374, 1.874, 21.483], [4.873, 8.873, 21.484], [6.158, 3.675, 19.647], [8.659, 1.872, 22.873], [-0.084, 0.124, 17.646], [2.327, 1.886, 19.135], [4.56, 0.122, 23.304], [1.267, 2.246, 13.657], [7.367, 0.124, 23.237], [9.807, 0.122, 23.301], [2.312, 5.351, 19.067], [8.727, 1.177, 17.861], [7.37, 3.625, 23.25], [2.395, 1.557, 15.048], [5.99, 0.123, 21.772], [7.4, 1.88, 21.289], [2.313, 8.882, 19.21], [-0.371, 5.374, 21.488], [9.811, 3.621, 23.303], [3.549, -0.052, 19.132], [0.743, 0.123, 21.779], [8.658, 5.37, 22.875], [0.624, 0.469, 13.061], [1.198, 6.484, 12.031], [5.993, 7.123, 21.771], [5.559, 8.408, 14.336], [4.748, 3.616, 17.967], [8.045, 9.576, 14.956], [3.728, 1.922, 17.622], [2.152, 1.869, 21.297], [7.459, 5.406, 19.18], [4.874, 1.873, 21.484], [7.47, 2.05, 19.156], [3.506, 3.646, 19.517], [-0.208, 9.292, 14.01], [3.433, 5.003, 17.358], [-0.371, 0.311, 15.726], [2.698, 7.269, 16.099], [3.0, 5.541, 12.731], [6.256, 2.016, 17.581], [6.321, 9.048, 17.514], [6.776, 9.606, 13.21], [4.254, 7.083, 12.094], [2.438, 8.774, 11.681], [6.865, 8.323, 15.813], [-0.099, 3.662, 18.079], [9.695, 2.726, 14.203], [7.868, 1.371, 15.519], [0.78, 5.534, 17.675], [3.786, 6.104, 14.534], [3.693, -0.034, 14.346], [3.192, 7.251, 18.522], [8.552, 5.962, 17.223], [3.759, 9.375, 16.549]]}, "run_times": ["melt and quench of 2 cells with the learned potential PET-MAD, 64 runs (164 atoms): 2,047 to 6,307 s each on 4 vCPUs (AMD EPYC, Intel Xeon).", "r²SCAN relaxation, 128 runs (164 atoms): 174 to 1,179 s each on 16 vCPUs (AMD EPYC, Intel Xeon).", "HSE06 single point, 4 runs (164 atoms): 700 to 747 s each on 16 vCPUs (AMD EPYC)."]}